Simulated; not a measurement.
{"formula": "Cu5Zn2", "space_group": "C2/c", "property": "plasma frequency and Fermi velocity", "method": {"name": "r²SCAN", "program": "The DFT code and BoltzTraP2 26.3.1", "known_error": "In our tests on 28 metals, its plasma frequencies missed the measured ones by 13% in the median and were mostly too high, most of all in the magnets Fe and FeSn, at 1.7 and 2.6 times the measured."}, "notes": ["BoltzTraP2 interpolated the bands from 7352 irreducible k-points. The sums over the Fermi surface are at 300 K, without spin–orbit coupling. The plasma frequency is Drude's, unscreened. All electrons are taken to have one mean free path λ, which isn't calculated. Correlations that make electrons heavier are left out."], "values": {"plasma_frequency_eV": 7.94, "rms_fermi_velocity_1e5_m_per_s": 10.7, "resistivity_times_mean_free_path_1e-16_ohm_m2": 8.73, "lowest_plasma_frequency_eV": 6.85, "highest_plasma_frequency_eV": 8.83, "resistivity_times_mean_free_path_along_best_axis_1e-16_ohm_m2": 7.17, "resistivity_times_mean_free_path_along_worst_axis_1e-16_ohm_m2": 11.6}, "structure": {"cell": {"a": 11.442, "b": 4.412, "c": 6.656, "beta": 93.46}, "sites": [["Cu", "4e", 0, 0.1693, 0.25], ["Cu", "8f", 0.1439, 0.1693, 0.9649], ["Cu", "8f", 0.2145, 0.3292, 0.3191], ["Zn", "8f", 0.0751, 0.3263, 0.6057]], "relaxed_in": "r²SCAN", "starting_structure": "a calculated one from the Alexandria database"}, "ground_state": {"method": "r²SCAN", "program": "dft", "energy_above_hull_meV_per_atom": 8, "magnetic_order": "none"}, "notes_on_the_results": {"notes": ["The plasma frequency is 8.83 eV at 9° from [101], 8.00 along b and 6.85 at 21° from [10−1], with a root mean square of 7.94. On their own k-mesh, these sums have 0.25 states per eV and atom at the Fermi level.", "The resistivity times λ is 7.17 × 10⁻¹⁶ Ω m² at 9° from [101], 8.49 along b and 11.6 at 21° from [10−1], with a harmonic mean of 8.73."]}, "run_times": {"this_property": ["r²SCAN single point with band energies, 23 runs (14 atoms, 288 k-points): from 14 s (bands at 137 k-points) to 80 s (bands at 669 k-points) on 16 vCPUs, summing to 11 min.", "BoltzTraP2, band interpolation and Boltzmann transport, 4 runs (14 atoms, 8 bands): from 16 s (137 irreducible k-points) to 50 s (2,620 irreducible k-points) on 4 vCPUs (AMD EPYC), summing to 1.7 min.", "BoltzTraP2, band interpolation and Boltzmann transport (14 atoms, 8 bands, 7,352 irreducible k-points): 2.7 min on 32 vCPUs (AMD EPYC).", "Together these used 4.6 vCPU-hours."]}}